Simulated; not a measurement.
{"formula": "HfO2", "space_group": "Pca2_1", "property": "point defect", "of": {"defect": "interstitial Ar"}, "method": {"name": "DD-RSH-CAM supercell at one k-point, with the atoms relaxed from where r²SCAN left them after a search in PBEsol, and corrected for its size, with r²SCAN's changes of energy in a larger supercell of 192 atoms", "program": "VASP 6.6.1, with our DFT code for the band gap and the permittivities, and pydefect 0.10.1 for the correction", "known_error": "This sort of defect wasn't checked systematically, but donors' levels deeper than 0.1 eV were 0.4 eV from measured ones on average, and anion vacancies' 0.2 eV; those tests had no larger supercell and no relaxation in the hybrid. This method failed a later check on impurities of many sorts, though it would have passed without the cases in Ge. It missed 6 of 24 measured levels, and we allowed at most a fifth. With each missed one put at a band edge, it was off by 19% of the gap on average, and a guess of mid-gap by 28%. That leaves out 82 more, which it hadn't settled or hadn't been run for. Of the 17 in hosts other than Ge it missed 3, and was off by 14%, against that guess's 25%."}, "notes": ["Charges from +4 to −2 were calculated, in a supercell of 96 atoms whose images lie 10.5 Å apart. There, at one mean-value k-point, away from Γ, VASP relaxed 33 defect structures with PBEsol, and then, with r²SCAN, the best at each charge that the defect held. A relaxation stops, often at its first step in the second functional, once it is predicted to gain under 4 meV more in the first or 8 meV in the second, and that gain is counted. One that runs out of steps may have up to 50 meV left. The size correction (after Kumagai and Oba) uses a static permittivity of 19 to 24 by axis.", "The remaining notes are on the crystal's structure and ground state.", "The gap in r²SCAN is typically 20 to 30% too narrow, by our tests."], "caution": "Some of these results are doubtful; see the notes after them.", "values": {"host_band_gap_eV": 7.19, "stable_charges": [4, 3, 2, 0, -2], "further_charges_may_be_stable": true, "transition_levels": [{"charges": "+4/+3", "above_valence_band_eV": 1.17, "below_conduction_band_eV": 6.02}, {"charges": "+3/+2", "above_valence_band_eV": 1.66, "below_conduction_band_eV": 5.53}, {"charges": "+2/0", "above_valence_band_eV": 2.12, "below_conduction_band_eV": 5.07}, {"charges": "0/-2", "above_valence_band_eV": 5.77, "below_conduction_band_eV": 1.42}]}, "structure": {"cell": {"a": 5.247, "b": 5.031, "c": 5.06}, "sites": [["Hf", "4a", 0.0325, 0.233, 0], ["O", "4a", 0.133, 0.43, 0.3602], ["O", "4a", 0.2321, 0.9611, 0.7499]], "relaxed_in": "r²SCAN", "starting_structure": "a calculated one from the Materials Project"}, "ground_state": {"method": "r²SCAN", "program": "our DFT code", "energy_above_hull_meV_per_atom": 20, "magnetic_order": "none"}, "notes_on_the_results": {"notes": ["Where this defect is positive or negative, the Ar atom itself probably stays neutral, and the carriers lie mostly on the host's atoms, so those levels aren't Ar's own. It wasn't tested whether the same distortion would hold them without the Ar, and no barrier to it was calculated.", "VASP then relaxed the perfect cell and seven of the defect's structures in DD-RSH-CAM, on the same lattice. The perfect cell's atoms moved by up to 0.05 Å, which gained 0.15 eV, and the defect's structures were given the same moves beforehand. The valence-band top is the perfect cell's highest level, moved by r²SCAN's step from its k-point to the true top. The gap of 7.19 eV is DD-RSH-CAM's by our DFT code on r²SCAN's structure, plus the 0.07 eV by which relaxing widened it at the cell's k-point. These values leave out spin–orbit coupling, which narrows the ground state's gap by 0.05 eV. DD-RSH-CAM's share of exact exchange falls from 100% at short range to 21% at long range, which is the inverse of the crystal's electronic permittivity, and is half way between at 0.3 Å. Where a band edge is made of d levels whose shell isn't full, DD-RSH-CAM's gap can be far too wide: by 1 to 3 eV in the monoxides from MnO to NiO (Liu et al., 2020, J. Phys.: Condens. Matter 32, 015502). In our tests it is 0.7 eV too wide in TiO₂, whose shell is empty, and in LiCoO₂, whose cobalt has no moment, it is 6.5 eV where HSE06 gives 4.2.", "With r²SCAN, VASP also relaxed the states that are stable or nearly so in a larger supercell, of 192 atoms whose images lie 14.3 Å apart, and corrected them likewise. That changed their energies by +0.17 eV at +4, +0.14 eV at +3, +0.07 eV at +2, −0.04 eV at +1, −0.10 eV at 0, −0.13 eV at −1 and −0.21 eV at −2. DD-RSH-CAM wasn't run in that cell, and its energies at those charges are given the same changes.", "As the Fermi level rises through the gap, the defect's charge goes from +4 to +3, then +2, then 0, then −2. (+4/+3) lies 1.17 eV above the valence-band top and 6.02 eV below the conduction-band bottom. (+3/+2) lies 1.66 eV above the valence-band top and 5.53 eV below the conduction-band bottom. (+2/0) lies 2.12 eV above the valence-band top and 5.07 eV below the conduction-band bottom. It takes more than one electron at once, but there the charge +1 lies 0.04 eV higher, so near that a negative U isn't shown. (0/−2) lies 5.77 eV above the valence-band top and 1.42 eV below the conduction-band bottom. It takes more than one electron at once, but there the charge −1 lies 0.02 eV higher, so near that a negative U isn't shown.", "Counting from the valence-band top, the study from r²SCAN's energies, in HSE06's gap of 6.1 eV, has (+4/+3) at 0.12 eV; (+3/+2) at 0.90 eV; (+2/0) at 1.36 eV; (0/−1) at 4.97 eV; (−1/−2) at 5.01 eV. That puts (+4/+3) 5.96 eV, (+3/+2) 5.19 eV, (+2/0) 4.73 eV, (0/−1) 1.11 eV and (−1/−2) 1.07 eV below HSE06's conduction-band bottom.", "At a charge of 0, it has 3 Hf at 2.40 to 2.56 Å and 8 O at 2.40 to 2.79 Å, and one O atom has moved 1.3 Å away from it. At a charge of −2, it has 8 O at 2.41 to 2.84 Å and 3 Hf at 2.43 to 2.56 Å, and one O atom has moved 1.3 Å away from it. At a charge of +2, it has 4 Hf at 2.44 to 2.82 Å and 9 O at 2.46 to 2.94 Å, and one O atom has moved 1.9 Å away from it. At a charge of +3, with one unpaired electron and 87% of the atoms' spin on two O, it has 3 Hf at 2.45 to 2.64 Å and 9 O at 2.56 to 2.90 Å, and one O atom has moved 2.4 Å away from it. At a charge of +4, it has 3 Hf at 2.45 to 2.69 Å and 8 O at 2.49 to 2.91 Å, and one O atom has moved 1.6 Å away from it.", "The defect's own relaxation in DD-RSH-CAM gained 0.24 eV at +4, 0.30 eV at +3, 0.20 eV at +2, 0.08 eV at +1, 0.09 eV at 0, 0.11 eV at −1 and 0.14 eV at −2.", "The following capture's numbers are only for information, and aren't settled, since one of its two states isn't counted as stable. At a charge of +2 the defect can capture an electron from the conduction-band bottom, which frees 5.03 eV. Its luminescence isn't settled, since a carrier has a wide orbital, which in so small a cell gains too much by exchange with itself, so these numbers are only for information. The atoms then rearrange, by 18.1 amu^½ Å in mass-weighted distance, and give 4.31 eV to phonons, so the emission peaks at 0.71 eV. Of that relaxation, 0.28 eV is the correction for the cell's size, mostly for the ions' polarisation beyond it. The motion and its forces are only those within the cell. An atom moves by 1.5 Å or more, so that distance is too long if a like site lies nearer. By the forces that set off that motion, the phonons' mean energy is 14 meV, and so the Huang–Rhys factor is 313. That makes the band 0.57 eV wide at half its height in the cold, and 1.13 eV at 300 K. The two states' parabolas cross 0.03 eV up, which is the classical barrier to capture without light. Any error in DD-RSH-CAM's gap passes into these energies. This capture is at the level (+2/+1), 2.16 eV above the valence-band top and 5.03 eV below the conduction-band bottom. That isn't among the levels above, since the state at a charge of +1 misses being stable by 0.04 eV where it comes nearest. In that state, with one unpaired electron and 87% of the atoms' spin on two O, it has 8 O at 2.40 to 2.81 Å and 3 Hf at 2.42 to 2.58 Å, and one O atom has moved 1.3 Å away from it.", "Each charge's spin was chosen at a k-point that splits degenerate levels, and in PBEsol unless another came close there, so a higher one may be the true one. Only its likeliest places were calculated, so a lower one may have been missed. At a charge of +3 it has pushed one O so far that it may have taken that atom's site, and left that atom as the interstitial. The two may then cost less apart. Only the nearest neighbours are listed, so longer bonds may be left out.", "In the study in r²SCAN, the last hole at a charge of +4 is bound hardly more deeply, if at all, than one that traps itself in the perfect crystal, which gains 0.57 eV with its self-interaction avoided. So it may belong or pass to the host, and that charge may not be stable.", "The functionals r²SCAN, HSE06 and DD-RSH-CAM agree that this defect can turn positive (a donor level) or negative (an acceptor level), but not on its charges: in r²SCAN it is stable at a charge of +4, +3, +2, 0, −1 and −2; in HSE06 and DD-RSH-CAM at +4, +3, +2, 0 and −2. A level counts here however deep it is, and needn't dope the crystal. Further charges may be stable in HSE06 and DD-RSH-CAM. Of the levels that can be compared, (+4/+3) differs most: r²SCAN, HSE06 and DD-RSH-CAM put it 2%, 7% and 16% of the way up their gaps, and differ by 14% of the gap. These results aren't independent: each hybrid starts from r²SCAN's structures and spins and tries no other charge, and r²SCAN takes HSE06's band edges.", "Across a series of dopants between the atoms in this crystal, r²SCAN and HSE06 mostly agree on the trend of the levels that both give as values. Among 16 dopants, 75 pairs of those levels have the same charges and lie at least 5% of the gap apart in some functional, and both put 74 of these pairs in the same order. That leaves out any level that one of them doesn't settle, on which they may agree less. On whether a dopant can turn positive, negative, both or neither anywhere in the gap, they agree for 17 of the 17 whose stable charges both give. DD-RSH-CAM has too few of those levels to be compared.", "The remaining notes are on the crystal's structure and ground state.", "The crystal lies 20 meV per atom above another structure of this formula, a measured one (COD 1528988) in space group P2_1/c."]}, "run_times": {"this_property": ["Our DFT code, r²SCAN DFPT permittivity and Born charges with their ground state (12 atoms, 96 k-points, further k-points of its own for the field's response): 10 s on 16 vCPUs (AMD EPYC).", "Our DFT code, RPA@r²SCAN dielectric matrix at one q-point with its ground state (12 atoms, 4 k-points, 1,199 empty bands, 150 eV screening cutoff): 20 s on 16 vCPUs (AMD EPYC).", "Our DFT code, DD-RSH-CAM single point (12 atoms, 36 k-points): 30 s on 16 vCPUs (AMD EPYC).", "Our DFT code, DD-RSH-CAM's screened stand-in single point with band energies (12 atoms, 36 k-points, bands at 10 k-points): 87 s on 16 vCPUs (AMD EPYC).", "Our DFT code, r²SCAN single point (12 atoms, 96 k-points): 13 s on 4 vCPUs (AMD EPYC).", "Our DFT code, HSE06 single point with band energies (12 atoms, 36 k-points, bands at 10 k-points): 60 s on 16 vCPUs (AMD EPYC).", "Our DFT code, r²SCAN single point with band energies (12 atoms, 128 k-points, bands at 4 k-points): 17 s on 4 vCPUs (AMD EPYC).", "Our DFT code, r²SCAN DFPT Γ-point phonons, permittivity and Born charges with their ground state (12 atoms, 96 k-points, further k-points of its own for the field's response): 32 s on 16 vCPUs (AMD EPYC).", "pydefect, finite-size charge corrections, 47 runs: 1 to 3 s each on 4 vCPUs, summing to 99 s.", "Its runs, timed or not, include those on the perfect crystal, and the semilocal search for the defect's structures."]}}